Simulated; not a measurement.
{"formula": "Mn4As3", "space_group": "C2/m", "property": "Bader charges", "method": {"name": "r²SCAN, with Bader's analysis of the density", "program": "our DFT code", "known_error": "In our tests on over 100 crystals, our DFT code's and VASP's mean charges of an element differed by 0.01 e in the median, and by about 0.3 e at most, in perchlorates, where our DFT code's match a calculation with all the electrons."}, "notes": ["Sites are numbered by element in the order of the structure's list, and are given only where an element's atoms differ by 0.05 e or more.", "A Bader charge is not an oxidation state: in a salt it's usually smaller, and in an alloy it also counts how the atoms share the space.", "Our own script averages the atoms' charges, and gives any maximum of the density on a bond between two like atoms of a non-metal or metalloid to those atoms.", "Electrons between the atoms, as in an electride, count as an atom's unless the density has a maximum there.", "The remaining notes are on the crystal's structure and ground state.", "A non-collinear magnetic order, of which none was calculated, may be lower.", "r²SCAN can give a metal moments that are too large, or that the real one lacks, and can choose the wrong order.", "r²SCAN's large moments on Mn made several metals' volumes over 5% too large in our tests."], "caution": "The crystal's structure or ground state is in some doubt; see the notes after the results.", "structure": {"cell": {"a": 13.607, "b": 3.723, "c": 9.645, "beta": 101.32}, "sites": [["Mn", "2a", 0, 0, 0], ["Mn", "2c", 0, 0, 0.5], ["Mn", "4i", 0.2218, 0, 0.1562], ["Mn", "4i", 0.3418, 0, 0.5523], ["Mn", "4i", 0.436, 0, 0.2724], ["As", "4i", 0.0677, 0, 0.2762], ["As", "4i", 0.1814, 0, 0.6511], ["As", "4i", 0.3648, 0, 0.0135]], "relaxed_in": "r²SCAN", "starting_structure": "a calculated one from the Materials Project"}, "values": {"mean_charges_e": {"Mn": 0.84, "As": -1.12}, "charges_of_unlike_sites_e": {"Mn1": 0.97, "Mn2": 0.62, "Mn3": 0.96, "Mn4": 0.85, "Mn5": 0.78, "As1": -1.15, "As2": -1.2, "As3": -1.02}, "mean_basin_volumes_Å3": {"Mn": 12.4, "As": 23.5}}, "ground_state": {"method": "r²SCAN", "program": "our DFT code", "energy_above_hull_meV_per_atom": 23, "magnetic_order": "ferrimagnetic", "kind_of_order_is_decided_in_this_method": false}, "notes_on_the_results": {"notes": ["The remaining notes are on the crystal's structure and ground state.", "Learned potentials relaxed some other structures of this formula and put them higher, and DFT didn't calculate them, so one may still be lower.", "The magnetic order is undecided, since the lowest states are too close to rank with confidence.", "In its magnetic order, a distortion shifts atoms by up to 0.03 Å, which is averaged out in the structure that is given."]}, "run_times": {"this_property": ["Our DFT code, r²SCAN single point with Bader charges (14 atoms, 400 k-points, spin-polarised): 3.1 min on 16 vCPUs (AMD EPYC)."]}}